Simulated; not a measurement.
{"film": "amorphous In–Ga–Zn oxide (In:Ga:Zn = 2:1:3)", "defect": "an oxygen vacancy", "method": "Plane-wave PAW DFT in VASP 6.6.1, with the potentials In_d, Ga_d_GW, Zn, O and H, at 450 eV, in a periodic amorphous cell of about 72 metal atoms, made self-consistent at the one k-point (¼, ¼, ¼). Each run begins with a rough one in PBEsol, which in a charged cell gives a BRMIX warning, as it starts from neutral atoms. Every run is a single point at a structure that r²SCAN relaxed in our DFT code, in a cell that a learned potential had quenched. A defect's structure is a minimum from a search about one site. It needn't be the lowest there, nor its charge the stable one. The cell has one defect for about 100 O, and a uniform background cancels any charge. Its O are matched to the perfect film's by the least movement, which also names any vacant site, and a distance from the defect is from the nearest of that site and its H. The O K edge is the absorption of X-rays by one O's 1s electron, in the dipole approximation, as the mean of three polarisations. The cell is made self-consistent, without spin, with a whole 1s electron or half of one taken from that O and from the cell, in the meta-GGA r²SCAN or LAK. With that density held, the empty levels are found at four special k-points. A line's energy is its level, plus the cost in total energy of the whole hole in the same functional, plus one constant for each method, which puts crystalline ZnO's highest peak at 537.6 eV, the median of seven published spectra, which span 1.1 eV. Lines are Gaussians, 1 eV wide at half height, and there are no vibrations or excitations of a second electron. Everything is for 528 to 548 eV. The edge is where the cross-section first reaches 0.25 Mb, the mean energy is weighted by it, and a peak is a maximum that stands out by 3% of the highest. An initial-state shift is the depth of r²SCAN's 1s level with no hole, less the mean in the perfect cell. For that, the levels of the half of the atoms that lie furthest from the defect are aligned with the perfect cell's. The O is the hydroxyl's, or at a vacancy the one within 4 Å whose level the vacancy changes most, up or down. It's compared with the O at the same site of the perfect film. A film's spectrum would be the mean over all its O. In, Ga and Zn count as bonded to O within 2.65, 2.35 and 2.5 Å, and to H within 2.45, 2.2 and 2.25, and H to O within 1.3.", "film's_making": "The film is modelled by 7 cubic, periodic and stoichiometric cells of 162 atoms, with no surface and no hydrogen of their own. A learned potential cooled each from a melt, at 10 K/ps from 1,900 to 700 K, at no pressure. 3 more of this film's cells were dropped for beginning to crystallise. r²SCAN relaxed the cells to zero pressure, though a cube keeps a shear stress of about 1 GPa, and aged them: it put a vacancy (neutral, and +2) or a proton at each O, or a hydride beside each metal atom, relaxed, undid that and relaxed again, and kept any form that was over 0.04 eV lower with no O–O or metal–metal bond. A wider search can still find lower ones. A sputtered or ALD film isn't made so, and its structure may differ.", "known_errors": "At three sites in r²SCAN with a whole hole, a 3×3×3 mesh in place of the four k-points changed the cross-section by 1% on average, and moved the edge and peaks by at most 0.1 eV, though a faint peak can come or go. No larger cell was tried, and no second code has repeated a spectrum.", "lab_check": "Six measured peaks of crystalline β-Ga₂O₃, In₂O₃ and Mg(OH)₂ were compared with our nearest ones. On the scale that we had fixed beforehand, from the highest peaks of ZnO and MgO, r²SCAN's with a whole hole were 1.0 eV off on average, or 30% of the peaks' spacing, which misses our bar of 15%. That matched different peaks of MgO, so after seeing the spectra we set the scale here on ZnO alone. On it the miss is 0.5 eV (15%) with a whole hole in either functional, which is no fresh test. Half a hole does as well on the oxides, but gives no separate first peak in the hydroxide. The heights weren't checked, and we found no measured spectrum of a film like these or of a defect.", "series": "O K edges: oxygen vacancies in amorphous In–Ga–Zn oxide (In:Ga:Zn = 2:1:3)", "cell": {"name": "cell 5, site 154", "atoms_with_no_defect": "In24 Ga12 Zn36 O90", "side_Å": 12.71, "film's_density_g/cm³": 6.06}, "charge": "0", "metals_about_the_vacant_site_in_the_perfect_film": "In3Zn", "atoms_within_4_Å_of_the_defect_or_described_below,_by_their_numbers_in_this_cell,_xyz_in_Å": "the vacant site: 0.00 0.00 0.00; In 1: 1.82 -0.35 1.16; O 141: -1.78 1.24 -0.34; In 4: -2.04 -0.93 -0.66; Zn 52: -0.88 1.74 1.42; O 96: 1.06 1.70 1.60; O 89: -0.93 -0.81 -2.40; O 137: 2.60 0.62 -0.52; O 142: 0.48 -1.61 2.34; O 81: -0.93 -2.88 -0.32; Zn 45: 0.96 -2.92 -0.92; O 112: 2.27 -2.27 0.39; Zn 58: -1.11 -2.60 1.60; Ga 27: -1.54 2.33 -1.87; O 77: -2.28 0.94 2.56; O 110: -2.90 -1.77 1.15; Zn 40: 3.10 -0.69 -1.86; Zn 56: 1.56 3.32 0.36; In 9: 2.00 2.32 -2.09; O 155: 1.77 -2.12 -2.49; O 154: 0.00 2.59 -2.85", "about_this_form": ["In r²SCAN this form's highest filled level lies over the conduction edge or within 0.3 eV of it, so in a larger cell the band may take its electrons.", "The film doesn't go back once this defect is undone, so its changes include a lasting rearrangement."], "O": "atom 141", "is": "the most changed O within 4 Å", "neighbours_(and_how_many_O_each_metal_has)": "Ga at 1.90 Å (4 O), Zn at 2.04 Å (4 O), Zn at 2.19 Å (4 O), In at 2.21 Å (5 O)", "from_the_defect_Å": 2.19, "in_the_perfect_film": "Ga at 1.93 Å (5 O), Zn at 1.96 Å (4 O), Zn at 2.07 Å (5 O), In at 2.30 Å (6 O)", "moved_from_there_Å": 0.46, "initial-state_shift_in_r²SCAN_eV": 0.71, "of_which_the_change_from_the_perfect_film_eV": 0.9, "absorption_in_the_perfect_film": {"cross-section_in_Mb_at_every_0.5_eV_from_528_eV": {"r²SCAN, whole hole": "0.00 0.00 0.00 0.00 0.00 0.01 0.03 0.10 0.22 0.44 0.73 0.92 0.98 0.96 0.94 0.83 0.71 0.69 0.72 0.76 0.69 0.59 0.61 0.69 0.72 0.65 0.62 0.57 0.47 0.40 0.42 0.45 0.41 0.38 0.37 0.35 0.34 0.34 0.35 0.35 0.33", "r²SCAN, half a hole": "0.00 0.00 0.00 0.00 0.01 0.04 0.08 0.15 0.26 0.44 0.66 0.84 0.96 1.03 0.97 0.85 0.80 0.84 0.94 0.92 0.78 0.73 0.80 0.85 0.80 0.79 0.79 0.71 0.58 0.57 0.59 0.53 0.49 0.49 0.46 0.43 0.40 0.40 0.41 0.40 0.40", "LAK, whole hole": "0.00 0.00 0.00 0.00 0.00 0.01 0.04 0.11 0.24 0.47 0.73 0.89 0.95 0.96 0.89 0.77 0.68 0.67 0.71 0.74 0.66 0.57 0.58 0.67 0.69 0.62 0.58 0.54 0.46 0.39 0.41 0.43 0.40 0.37 0.37 0.35 0.33 0.33 0.34 0.34 0.33"}, "peaks_in_eV_(and_Mb)": {"r²SCAN, whole hole": "534.0 (0.98), 537.5 (0.76), 539.8 (0.72), 543.4 (0.45)", "r²SCAN, half a hole": "534.5 (1.03), 537.2 (0.95), 539.4 (0.85), 542.9 (0.59)", "LAK, whole hole": "534.3 (0.96), 537.4 (0.74), 539.8 (0.69), 543.4 (0.43)"}, "edge_eV": {"r²SCAN, whole hole": 532.09, "r²SCAN, half a hole": 531.96, "LAK, whole hole": 532.02}, "mean_energy_eV": {"r²SCAN, whole hole": 538.68, "r²SCAN, half a hole": 538.94, "LAK, whole hole": 538.65}}, "absorption_with_the_defect": {"cross-section_in_Mb_at_every_0.5_eV_from_528_eV": {"r²SCAN, whole hole": "0.00 0.00 0.00 0.00 0.00 0.00 0.03 0.10 0.20 0.42 0.73 0.97 1.13 1.20 1.12 1.02 0.92 0.79 0.64 0.60 0.60 0.55 0.54 0.51 0.51 0.53 0.51 0.48 0.41 0.33 0.29 0.29 0.32 0.36 0.37 0.36 0.36 0.40 0.39 0.36 0.36", "r²SCAN, half a hole": "0.00 0.00 0.00 0.00 0.00 0.03 0.08 0.16 0.26 0.44 0.68 0.88 1.03 1.15 1.23 1.22 1.14 1.03 0.90 0.85 0.76 0.72 0.68 0.66 0.67 0.65 0.64 0.59 0.48 0.39 0.36 0.36 0.40 0.43 0.42 0.41 0.44 0.45 0.42 0.40 0.40", "LAK, whole hole": "0.00 0.00 0.00 0.00 0.00 0.01 0.05 0.12 0.23 0.45 0.75 0.97 1.11 1.16 1.07 0.99 0.90 0.75 0.60 0.57 0.58 0.53 0.52 0.49 0.50 0.51 0.49 0.45 0.40 0.33 0.29 0.28 0.30 0.35 0.36 0.35 0.35 0.39 0.39 0.36 0.35"}, "peaks_in_eV_(and_Mb)": {"r²SCAN, whole hole": "534.5 (1.20), 546.7 (0.40)", "r²SCAN, half a hole": "535.2 (1.24), 546.3 (0.45)", "LAK, whole hole": "534.4 (1.17), 546.7 (0.40)"}, "edge_eV": {"r²SCAN, whole hole": 532.14, "r²SCAN, half a hole": 531.95, "LAK, whole hole": 532.07}, "mean_energy_eV": {"r²SCAN, whole hole": 538.37, "r²SCAN, half a hole": 538.53, "LAK, whole hole": 538.33}}, "change_from_the_perfect_film_eV": {"edge": {"r²SCAN, whole hole": 0.05, "r²SCAN, half a hole": -0.01, "LAK, whole hole": 0.06}, "mean energy": {"r²SCAN, whole hole": -0.31, "r²SCAN, half a hole": -0.4, "LAK, whole hole": -0.32}}, "run_times": ["r²SCAN ground state, with core levels and field gradients, in VASP, 2 runs (161 to 162 atoms): 600 to 604 s each on 16 vCPUs (AMD EPYC).", "r²SCAN single point with a core hole, and its absorption at that density, in VASP, 2 runs (161 to 162 atoms): 1,556 to 2,429 s each on 16 vCPUs (AMD EPYC).", "r²SCAN single point with half a core hole, and its absorption at that density, in VASP, 2 runs (161 to 162 atoms): 1,360 to 1,919 s each on 16 vCPUs (AMD EPYC, Intel Xeon).", "LAK single point with a core hole, and its absorption at that density, in VASP, 2 runs (161 to 162 atoms): 1,859 to 2,473 s each on 16 vCPUs (AMD EPYC).", "LAK ground state, with core levels and field gradients, in VASP, 2 runs (161 to 162 atoms): 659 to 900 s each on 16 vCPUs (AMD EPYC)."]}